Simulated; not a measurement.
{"formula": "K3BAs2", "space_group": "C2/c", "property": "point defect", "of": {"defect": "interstitial As"}, "method": {"name": "HSE06 supercell at one k-point, with the atoms held where r²SCAN+rVV10 left them after a search in PBEsol, and corrected for its size", "program": "VASP 6.6.1, with our DFT code for the band gap and the permittivities, and pydefect 0.10.1 for the correction", "known_error": "This sort of defect wasn't checked systematically, but donors' levels deeper than 0.1 eV were 0.3 eV from measured ones on average, and anion vacancies' 0.5 eV; it binds localised holes less deeply than our study in r²SCAN, by up to 2 eV in the widest gaps."}, "notes": ["Charges from +3 to −3 were calculated, in a supercell of 48 atoms whose images lie 10.5 Å apart. There, at one mean-value k-point, away from Γ, VASP relaxed 22 defect structures with PBEsol, and then, with r²SCAN+rVV10, the best at each charge that the defect held. A relaxation stops, often at its first step in the second functional, once it is predicted to gain under 4 meV more in the first or 8 meV in the second, and that gain is counted. One that runs out of steps may have up to 50 meV left. The size correction (after Kumagai and Oba) uses a static permittivity of 6.6 to 11.4 by axis.", "Each charge's spin was chosen at a k-point that splits degenerate levels, and in PBEsol unless another came close there, so a higher one may be the true one. Only its likeliest places were calculated, so a lower one may have been missed. Only the nearest neighbours are listed, so longer bonds may be left out.", "The remaining notes are on the crystal's structure and ground state.", "The gap in r²SCAN+rVV10 is typically 20 to 30% too narrow, by our tests."], "caution": "Some of these results are doubtful; see the notes after them.", "values": {"host_band_gap_eV": 2.1, "stable_charges": [1, 0, -1], "further_charges_may_be_stable": true, "transition_levels": [{"charges": "+1/0", "above_valence_band_eV": 0.31, "below_conduction_band_eV": 1.8}, {"charges": "0/-1", "above_valence_band_eV": 1.03, "below_conduction_band_eV": 1.08}]}, "structure": {"cell": {"a": 9.483, "b": 8.987, "c": 9.194, "beta": 111.88}, "sites": [["K", "4e", 0, 0.1475, 0.25], ["K", "8f", 0.2025, 0.4467, 0.982], ["B", "4e", 0, 0.7838, 0.25], ["As", "8f", 0.1324, 0.2214, 0.6424]], "relaxed_in": "r²SCAN+rVV10", "starting_structure": "a calculated one from the Materials Project"}, "ground_state": {"method": "r²SCAN+rVV10", "program": "our DFT code", "energy_above_hull_meV_per_atom": 0, "magnetic_order": "none"}, "notes_on_the_results": {"notes": ["VASP then ran HSE06 on four of the defect's structures and on the perfect cell, with the atoms held. Those are the states that were stable in r²SCAN or might become so, and the hybrid hasn't tested any other charge. The valence-band top is the perfect cell's highest level, moved by r²SCAN's step from its k-point to the true top, and the gap of 2.1 eV is HSE06's by our DFT code.", "As the Fermi level rises through the gap, the defect's charge goes from +1 to 0, then −1. (+1/0) lies 0.31 eV above the valence-band top and 1.80 eV below the conduction-band bottom. (0/−1) lies 1.03 eV above the valence-band top and 1.08 eV below the conduction-band bottom.", "Counting from the valence-band top, the study from r²SCAN+rVV10's energies, in the same gap, has (0/−1) at 1.43 eV. That study's energy at a charge of 0 isn't plain r²SCAN's, whose self-interaction tends to spread a carrier. The trapped hole's energy is taken from its orbital, as calculated in the same structure without that carrier.", "At a charge of −1, it has 1 B at 2.00 Å, and one As atom has moved 1.2 Å away from it. At a charge of 0, with one unpaired electron and 72% of the atoms' spin on two As, it has 1 B at 2.03 Å and 1 As at 2.40 Å, and one As atom has moved 1.1 Å away from it. At a charge of +1, it has 1 B at 2.17 Å, 2 As at 2.46 to 2.65 Å and 2 K at 3.03 to 3.14 Å, and one K atom has moved 0.9 Å away from it.", "With self-interaction taken out, the study in r²SCAN traps a hole 1.43 eV from the valence-band top, at a charge of 0. Methods can differ by half an eV or more on such a carrier, even on one structure.", "At a charge of +3 at least one starting structure didn't settle, or rearranged the whole cell, and is left out.", "No starting structure put a second hole into the first one's distortion, so a state with two may lie lower than any here, which would deepen its level or add one."]}, "run_times": {"this_property": ["Our DFT code, r²SCAN single point, 2 runs (12 atoms): 8 s (32 k-points) and 21 s (128 k-points) on 4 vCPUs (AMD EPYC).", "Our DFT code, r²SCAN single point with band energies (12 atoms, 32 k-points, bands at 72 k-points): 10 s on 16 vCPUs (AMD EPYC).", "Our DFT code, r²SCAN single point with band energies, 2 runs (12 atoms, 32 k-points): 11 s (bands at 15 k-points) and 15 s (bands at 21 k-points) on 4 vCPUs (AMD EPYC).", "Our DFT code, HSE06 single point with band energies (12 atoms, 45 k-points, bands at 4 k-points): 2.8 min on 16 vCPUs (AMD EPYC).", "Our DFT code, r²SCAN single point with band energies (12 atoms, 75 k-points, bands at 4 k-points): 11 s on 4 vCPUs (AMD EPYC).", "Our DFT code, r²SCAN DFPT Γ-point phonons, permittivity and Born charges with their ground state (12 atoms, 45 k-points, further k-points of its own for the field's response): 36 s on 16 vCPUs (AMD EPYC).", "pydefect, finite-size charge corrections, 31 runs: 2 to 4 s each on 4 vCPUs, summing to 73 s.", "Its runs, timed or not, include those on the perfect crystal, and the semilocal search for the defect's structures."]}}